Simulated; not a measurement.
{"material": "amorphous SiO₂/largely crystalline HfO₂ with an oxide layer of 75% Ga and 25% Te", "family": "dipole layers between amorphous silica and largely crystalline hafnia", "design": {"dopant": "Te", "codopant": "Ga", "share": 75}, "added_cations_1e14_per_cm2": {"Ga": 5.44, "Te": 1.81}, "method": "Learned potentials made this structure. NEP89 quenched the two films, and PET-MAD relaxed them, and then, with every mass set to 25 u, melted the middle of the stack at 5000 K, held it at 3200 K for 4.5 ps, cooled it to 1400 K in 9 ps and then to 100 K, and relaxed it. r²SCAN at 500 eV (PAW, Γ point, dipole correction) then relaxed it for up to 12 steps, towards 0.12 eV/Å. Atoms tagged 0 stayed where the potentials put them, and those tagged 2 moved as one body. The undoped stacks' and crystalline oxides' values were calculated beforehand in the DFT code, with the same PAW files. A threshold shift is the vacuum step of a blank, which is the same stack with a layer of HfO₂, less this stack's.", "check_against_measurements": "This method missed its check: for six elements, differences between mean shifts were 0.32 V off, where 0.25 was allowed and predicting no change gives 0.44. That supports a large change's direction, and not its size. The other quantities are unchecked. No measured shift was compared for Ga. No measured shift was compared for Te.", "limits": "There is no silicon channel, gate metal or fixed charge, and the layer was put at the interface by hand. The potentials have no explicit long-range electrostatics. PET-MAD's energies favour large dipoles more than r²SCAN's do, so it probably exaggerates differences between layers. The slab's free faces can set its gap. The melt's height is fixed by an assumed volume for each oxide, which the added thickness mostly repeats.", "note": "This is one small glass. Its step scatters from glass to glass by 0.6 to 1.2 V, depending on the layer, so only the mean of many is a prediction. A state's shares are as the DFT code divides it among the atoms, and another division would give other shares.", "zero_of_the_shifts": "The blank only adds HfO₂ to HfO₂, which should shift nothing, yet its vacuum step lies 0.26 ± 0.05 V from that of the stack with no layer, for an unknown cause. So the zero of these shifts is unsure by about that much, and those from the blank were mostly more negative than the measured ones. This layer's mean shift is negative from the blank and positive from the stack with no layer, so the calculation doesn't show which way it moves a threshold.", "threshold_shift_of_all_cells_V": {"mean": -0.071, "standard_error": 0.067, "cells": 128, "mean_from_the_stack_with_no_layer": 0.193}, "r2SCAN": {"vacuum_step_hafnia_less_silica_eV": -0.742, "slab_gap_eV": 3.376, "highest_filled_state_shares": {"O": 0.96, "Si": 0.0, "Hf": 0.04, "Ga": 0.0, "Te": 0.0}, "lowest_empty_state_shares": {"O": 0.53, "Si": 0.03, "Hf": 0.08, "Ga": 0.3, "Te": 0.07}, "threshold_shift_V": -0.933, "largest_force_left_eV_per_angstrom": 0.224, "dopants": {"Ga": {"effective_coordination_number": 3.78, "oxygen_bond_angstrom": 1.841, "share_of_its_oxygens_on_Si": 0.26, "share_of_its_oxygens_on_Hf": 0.53}, "Te": {"effective_coordination_number": 3.39, "oxygen_bond_angstrom": 1.922, "share_of_its_oxygens_on_Si": 0.0, "share_of_its_oxygens_on_Hf": 0.57}}, "Si_O_Si_bridges": 44, "oxygens_on_one_Si": 8, "O_O_bonds": 0}, "structure_from_the_learned_potentials": {"cell_angstrom": [10.5, 10.5, 29.0], "elements": "O O O Si O O O Si Si Si O O O O Si O O O O O O O O O O Si Si O O O Si Si O Si O O Si O O O Si Si Si O Si O O Si O O O O O O O O Si O Si O O Si Si O Si O Si Si O Si O O O Hf O O Hf O O Hf O O O Hf O O Hf Hf Hf O O Hf Hf O O O Hf Hf O O O O O O O Hf O Hf Hf Hf O O O O O O O Hf O O Hf O O Hf O Hf O O O Hf Hf O Hf O O O O O O O O Hf Hf O Ga O O Te O O O Ga Te O O O O O O Ga O O Ga Ga Ga", "tags": "100111011010110110000010100110101110001000001010011100100010110000110111221221111112122221112211212222122111121212221111221121111111212112222121111111111111111111111", "positions_angstrom": [[6.144, 8.09, 11.721], [8.244, 7.063, 5.187], [1.873, 1.411, 7.006], [2.044, 4.438, 10.85], [1.609, 4.357, 12.397], [2.095, 5.976, 10.185], [1.326, 9.439, 7.275], [6.313, 5.139, 10.436], [10.194, 2.891, 9.593], [7.905, 9.722, 8.482], [7.323, 2.425, 12.09], [9.821, 8.393, 6.465], [7.039, 10.299, 12.469], [1.147, 3.461, 9.911], [4.308, 3.884, 6.395], [2.46, 0.125, 11.975], [5.877, 3.639, 9.954], [9.495, 9.501, 8.812], [7.973, 9.884, 5.272], [5.726, 4.216, 5.672], [7.394, 2.097, 5.539], [3.8, 10.243, 7.5], [3.242, 0.826, 14.778], [7.485, 3.846, 7.589], [7.281, 5.812, 9.316], [7.238, 3.66, 5.976], [0.405, 1.994, 6.755], [4.868, 10.273, 10.898], [4.735, 6.504, 13.341], [1.698, 5.361, 7.742], [7.911, 0.059, 13.789], [2.68, 9.256, 8.123], [3.503, 3.806, 10.618], [3.368, 9.701, 11.049], [9.718, 1.978, 10.861], [7.784, 0.582, 7.602], [1.443, 4.853, 6.212], [3.001, 4.612, 5.701], [9.429, 7.481, 12.741], [8.394, 4.509, 5.197], [8.338, 4.94, 8.446], [3.43, 1.327, 7.396], [1.965, 6.646, 8.681], [0.536, 7.417, 8.738], [6.312, 9.617, 11.231], [4.382, 4.26, 7.999], [9.236, 4.187, 9.535], [0.031, 8.687, 7.868], [7.431, 8.528, 7.444], [2.506, 9.616, 9.684], [4.348, 8.158, 17.677], [7.064, 1.06, 14.759], [0.649, 3.451, 6.119], [0.347, 5.81, 5.408], [7.143, 9.754, 9.868], [4.195, 2.248, 6.308], [9.213, 5.822, 5.723], [9.158, 5.789, 7.35], [7.425, 3.872, 12.893], [9.852, 1.128, 5.875], [0.84, 9.312, 13.861], [6.18, 0.85, 16.071], [8.248, 0.815, 6.048], [3.086, 7.684, 8.063], [8.273, 8.459, 6.028], [10.147, 2.132, 8.151], [4.825, 7.151, 11.889], [4.386, 3.349, 9.357], [3.798, 1.894, 8.868], [8.94, 2.171, 12.263], [3.534, 8.169, 11.657], [5.006, 6.079, 10.68], [9.209, 1.07, 21.537], [5.286, 9.907, 22.238], [4.502, 4.306, 18.177], [4.012, 2.764, 23.436], [5.485, 6.227, 21.925], [5.066, 6.261, 16.097], [9.532, 8.066, 21.066], [2.95, 4.74, 19.49], [1.78, 3.148, 15.875], [1.862, 8.413, 16.647], [10.222, 0.803, 17.319], [2.905, 7.79, 23.182], [2.348, 0.898, 17.685], [1.117, 4.44, 21.742], [5.379, 2.694, 21.895], [7.839, 1.027, 23.073], [0.447, 6.436, 21.725], [1.019, 4.557, 18.391], [2.437, 2.704, 19.42], [8.84, 0.999, 18.832], [2.665, 4.443, 23.045], [3.466, 9.744, 23.63], [9.022, 3.842, 21.293], [7.288, 7.01, 20.842], [0.046, 2.638, 22.002], [3.419, 0.938, 19.469], [6.084, 8.175, 22.727], [6.934, 6.015, 23.423], [3.871, 4.347, 21.4], [6.399, 4.413, 21.518], [4.864, 6.289, 19.705], [8.799, 9.548, 23.036], [1.21, 8.385, 22.272], [0.831, 6.375, 17.296], [7.899, 6.108, 15.13], [6.154, 9.279, 18.164], [9.298, 4.167, 19.197], [8.06, 7.649, 22.597], [6.882, 7.413, 18.112], [9.208, 2.697, 23.555], [6.527, 4.003, 14.206], [1.534, 2.773, 23.607], [1.635, 6.198, 23.486], [1.189, 0.781, 22.067], [10.333, 2.429, 19.535], [8.664, 7.425, 19.242], [7.974, 9.579, 19.044], [10.4, 8.04, 18.163], [10.296, 9.877, 21.474], [3.938, 7.817, 21.524], [2.156, 6.424, 20.555], [6.073, 2.954, 18.113], [6.222, 0.084, 23.813], [1.683, 4.881, 14.38], [6.999, 4.63, 17.453], [7.75, 2.729, 19.252], [9.226, 5.905, 17.827], [3.408, 7.794, 19.557], [0.97, 2.569, 17.673], [3.686, 4.075, 14.451], [7.971, 4.341, 22.921], [2.339, 9.564, 19.494], [6.502, 0.966, 21.509], [0.078, 5.396, 15.595], [9.481, 3.365, 17.185], [6.732, 2.78, 23.403], [9.364, 6.073, 22.933], [3.888, 0.968, 21.56], [4.09, 6.055, 23.444], [1.002, 9.782, 17.931], [2.764, 1.163, 23.206], [2.471, 6.136, 15.791], [5.192, 5.188, 14.536], [10.368, 10.292, 19.58], [7.028, 1.023, 17.497], [0.714, 8.0, 12.441], [2.635, 6.427, 18.244], [9.81, 5.902, 20.102], [8.22, 9.232, 14.641], [3.479, 2.501, 15.402], [3.604, 7.708, 15.926], [7.104, 5.071, 11.855], [4.956, 9.696, 19.714], [9.084, 3.614, 13.103], [5.06, 2.094, 19.603], [5.128, 2.115, 16.33], [9.22, 0.887, 13.233], [5.654, 5.931, 17.919], [1.546, 6.737, 13.478], [5.595, 9.883, 16.286], [8.504, 7.505, 14.299], [8.739, 4.933, 16.303], [2.127, 0.056, 13.715]]}, "structure_after_r2SCAN": {"cell_angstrom": [10.5, 10.5, 29.0], "elements": "O O O Si O O O Si Si Si O O O O Si O O O O O O O O O O Si Si O O O Si Si O Si O O Si O O O Si Si Si O Si O O Si O O O O O O O O Si O Si O O Si Si O Si O Si Si O Si O O O Hf O O Hf O O Hf O O O Hf O O Hf Hf Hf O O Hf Hf O O O Hf Hf O O O O O O O Hf O Hf Hf Hf O O O O O O O Hf O O Hf O O Hf O Hf O O O Hf Hf O Hf O O O O O O O O Hf Hf O Ga O O Te O O O Ga Te O O O O O O Ga O O Ga Ga Ga", "tags": "100111011010110110000010100110101110001000001010011100100010110000110111221221111112122221112211212222122111121212221111221121111111212112222121111111111111111111111", "positions_angstrom": [[6.109, 8.203, 11.8], [8.244, 7.063, 5.187], [1.873, 1.411, 7.006], [2.043, 4.436, 10.79], [1.532, 4.326, 12.299], [2.112, 5.975, 10.162], [1.326, 9.439, 7.275], [6.29, 5.22, 10.397], [10.219, 2.921, 9.576], [7.905, 9.722, 8.482], [7.322, 2.584, 12.072], [9.821, 8.393, 6.465], [7.176, 10.417, 12.347], [1.199, 3.46, 9.802], [4.308, 3.884, 6.395], [2.419, 0.184, 11.94], [5.878, 3.701, 9.947], [9.495, 9.501, 8.812], [7.973, 9.884, 5.272], [5.726, 4.216, 5.672], [7.394, 2.097, 5.539], [3.8, 10.243, 7.5], [2.986, 1.038, 14.658], [7.485, 3.846, 7.589], [7.295, 5.846, 9.286], [7.238, 3.66, 5.976], [0.405, 1.994, 6.755], [4.871, 10.386, 10.934], [4.59, 6.574, 13.232], [1.698, 5.361, 7.742], [7.903, 0.254, 13.74], [2.68, 9.256, 8.123], [3.519, 3.82, 10.621], [3.364, 9.802, 11.021], [9.747, 2.095, 10.903], [7.784, 0.582, 7.602], [1.443, 4.853, 6.212], [3.001, 4.612, 5.701], [9.252, 7.694, 12.51], [8.394, 4.509, 5.197], [8.338, 4.94, 8.446], [3.43, 1.327, 7.396], [1.965, 6.646, 8.681], [0.536, 7.417, 8.738], [6.312, 9.702, 11.23], [4.382, 4.26, 7.999], [9.265, 4.219, 9.524], [0.031, 8.687, 7.868], [7.431, 8.528, 7.444], [2.505, 9.705, 9.652], [4.187, 8.516, 17.462], [6.949, 1.272, 14.581], [0.649, 3.451, 6.119], [0.347, 5.81, 5.408], [7.089, 9.735, 9.83], [4.195, 2.248, 6.308], [9.213, 5.822, 5.723], [9.158, 5.789, 7.35], [7.364, 4.024, 12.894], [9.852, 1.128, 5.875], [0.665, 9.382, 13.69], [5.995, 1.135, 15.853], [8.248, 0.815, 6.048], [3.086, 7.684, 8.063], [8.273, 8.459, 6.028], [10.147, 2.132, 8.151], [4.782, 7.248, 11.813], [4.394, 3.354, 9.359], [3.798, 1.894, 8.868], [8.937, 2.363, 12.28], [3.514, 8.253, 11.536], [5.013, 6.212, 10.577], [8.957, 1.422, 21.254], [5.034, 10.258, 21.955], [4.269, 4.609, 17.912], [3.76, 3.116, 23.153], [5.233, 6.579, 21.642], [4.953, 6.514, 15.977], [9.311, 8.405, 20.773], [2.717, 5.098, 19.202], [1.51, 3.429, 15.575], [1.751, 8.803, 16.349], [9.989, 1.15, 17.04], [2.653, 8.141, 22.899], [2.122, 1.319, 17.409], [0.865, 4.792, 21.46], [5.127, 3.045, 21.612], [7.587, 1.379, 22.79], [0.196, 6.788, 21.442], [0.925, 4.93, 17.985], [2.143, 3.049, 19.234], [8.633, 1.306, 18.598], [2.413, 4.794, 22.762], [3.214, 10.096, 23.348], [8.752, 4.184, 21.009], [7.064, 7.358, 20.558], [-0.205, 2.99, 21.719], [3.128, 1.31, 19.229], [5.832, 8.527, 22.444], [6.682, 6.366, 23.14], [3.619, 4.699, 21.117], [6.147, 4.764, 21.235], [4.613, 6.631, 19.475], [8.547, 9.9, 22.753], [0.959, 8.736, 21.99], [0.692, 6.764, 17.008], [7.72, 6.256, 14.789], [5.965, 9.639, 17.959], [8.794, 4.535, 18.885], [7.808, 8.0, 22.314], [6.693, 7.787, 17.858], [8.956, 3.048, 23.272], [6.421, 4.126, 14.181], [1.282, 3.124, 23.324], [1.383, 6.55, 23.203], [0.937, 1.133, 21.784], [10.018, 2.862, 19.19], [8.479, 7.77, 18.942], [7.797, 9.904, 18.834], [10.264, 8.408, 17.917], [10.044, 10.229, 21.191], [3.687, 8.169, 21.241], [1.891, 6.789, 20.23], [5.833, 3.258, 17.928], [5.971, 0.436, 23.53], [1.606, 5.108, 14.173], [6.882, 5.007, 17.896], [7.463, 2.904, 19.085], [9.078, 6.306, 17.441], [3.175, 8.174, 19.297], [0.711, 2.946, 17.445], [3.574, 4.29, 14.373], [7.719, 4.692, 22.638], [2.137, 9.933, 19.176], [6.25, 1.317, 21.226], [-0.026, 5.796, 15.263], [9.198, 3.73, 16.878], [6.481, 3.131, 23.12], [9.112, 6.425, 22.65], [3.637, 1.319, 21.276], [3.838, 6.407, 23.161], [0.797, 10.15, 17.622], [2.512, 1.515, 22.923], [2.337, 6.509, 15.478], [5.101, 5.357, 14.495], [10.222, 10.681, 19.309], [6.823, 1.311, 17.274], [0.526, 8.2, 12.179], [2.492, 6.816, 17.931], [9.546, 6.207, 19.784], [8.201, 9.43, 14.604], [3.226, 2.71, 15.263], [3.503, 8.017, 15.725], [7.04, 5.204, 11.836], [4.75, 10.02, 19.503], [9.032, 3.816, 13.109], [4.797, 2.414, 19.338], [4.943, 2.396, 16.104], [9.231, 1.106, 13.279], [5.484, 6.277, 17.824], [1.371, 6.825, 13.013], [5.398, 10.178, 16.048], [8.324, 7.724, 14.061], [8.786, 5.264, 15.915], [1.908, 0.174, 13.637]]}, "run_times": ["melt and quench of 2 cells with the learned potential PET-MAD, 64 runs (165 atoms): 2,039 to 6,008 s each on 4 vCPUs (AMD EPYC, Intel Xeon).", "r²SCAN relaxation, 128 runs (165 atoms): 120 to 684 s each on 16 vCPUs (AMD EPYC, Intel Xeon).", "HSE06 single point, 4 runs (165 atoms): 611 to 783 s each on 16 vCPUs (AMD EPYC)."]}